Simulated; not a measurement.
{"material": "amorphous SiO₂/largely crystalline HfO₂ with an oxide layer of 75% Nb and 25% Sr", "family": "dipole layers between amorphous silica and largely crystalline hafnia", "design": {"dopant": "Sr", "codopant": "Nb", "share": 75}, "added_cations_1e14_per_cm2": {"Nb": 5.44, "Sr": 1.81}, "method": "Learned potentials made this structure. NEP89 quenched the two films, and PET-MAD relaxed them, and then, with every mass set to 25 u, melted the middle of the stack at 5000 K, held it at 3200 K for 4.5 ps, cooled it to 1400 K in 9 ps and then to 100 K, and relaxed it. r²SCAN at 500 eV (PAW, Γ point, dipole correction) then relaxed it for up to 12 steps, towards 0.12 eV/Å. Atoms tagged 0 stayed where the potentials put them, and those tagged 2 moved as one body. The undoped stacks' and crystalline oxides' values were calculated beforehand in the DFT code, with the same PAW files. A threshold shift is the vacuum step of a blank, which is the same stack with a layer of HfO₂, less this stack's.", "check_against_measurements": "This method missed its check: for six elements, differences between mean shifts were 0.32 V off, where 0.25 was allowed and predicting no change gives 0.44. That supports a large change's direction, and not its size. The other quantities are unchecked. No measured shift was compared for Nb. Measured with Sr alone, in other stacks: the most negative of five caps of unknown dose (Kirsch et al., Applied Physics Letters, 2008), whose shifts were 0.25 to 0.6 V in size (Sivasubramani et al., VLSI Symposium 2007).", "limits": "There is no silicon channel, gate metal or fixed charge, and the layer was put at the interface by hand. The potentials have no explicit long-range electrostatics. PET-MAD's energies favour large dipoles more than r²SCAN's do, so it probably exaggerates differences between layers. The slab's free faces can set its gap. The melt's height is fixed by an assumed volume for each oxide, which the added thickness mostly repeats.", "note": "This is one small glass. Its step scatters from glass to glass by 0.6 to 1.2 V, depending on the layer, so only the mean of many is a prediction. A state's shares are as the DFT code divides it among the atoms, and another division would give other shares.", "zero_of_the_shifts": "The blank only adds HfO₂ to HfO₂, which should shift nothing, yet its vacuum step lies 0.26 ± 0.05 V from that of the stack with no layer, for an unknown cause. So the zero of these shifts is unsure by about that much, and those from the blank were mostly more negative than the measured ones.", "threshold_shift_of_all_cells_V": {"mean": -0.516, "standard_error": 0.071, "cells": 128, "mean_from_the_stack_with_no_layer": -0.252}, "r2SCAN": {"vacuum_step_hafnia_less_silica_eV": -1.154, "slab_gap_eV": 3.303, "highest_filled_state_shares": {"O": 0.94, "Si": 0.05, "Hf": 0.0, "Nb": 0.0, "Sr": 0.01}, "lowest_empty_state_shares": {"O": 0.29, "Si": 0.01, "Hf": 0.02, "Nb": 0.68, "Sr": 0.0}, "threshold_shift_V": -0.687, "largest_force_left_eV_per_angstrom": 0.075, "dopants": {"Nb": {"effective_coordination_number": 4.77, "oxygen_bond_angstrom": 1.929, "share_of_its_oxygens_on_Si": 0.28, "share_of_its_oxygens_on_Hf": 0.48}, "Sr": {"effective_coordination_number": 4.94, "oxygen_bond_angstrom": 2.516, "share_of_its_oxygens_on_Si": 0.45, "share_of_its_oxygens_on_Hf": 0.27}}, "Si_O_Si_bridges": 42, "oxygens_on_one_Si": 12, "O_O_bonds": 0}, "structure_from_the_learned_potentials": {"cell_angstrom": [10.5, 10.5, 30.0], "elements": "O Si O Si O O Si Si O Si O Si O O O O Si O O O O Si Si O O O Si O O O O O Si O O O O Si O O O O Si O O Si Si Si O O O Si O O Si O O O O O O Si Si O O O O O Si Si Si Si O Hf O O Hf O O O Hf Hf O O O Hf O Hf O Hf O O Hf O O O O Hf O O O O O Hf Hf O O Hf Hf O O Hf Hf O Hf O O Hf O O O O O O O O Hf O Hf O Hf O O O O O O Hf O O O Hf Hf Hf O Nb O O Nb O O O Nb O O Nb O O O Sr O O Nb Sr O O O O Nb", "tags": "0011100001111100010101111001100101010111011010111111001101100000000000111122222221121211112122221211111121212222222221211112222111221212111121111111111111111111111111111", "positions_angstrom": [[10.264, 2.8, 5.658], [2.263, 7.018, 7.203], [4.243, 5.336, 13.138], [9.049, 1.126, 11.023], [4.139, 7.805, 10.919], [3.798, 2.827, 8.447], [10.419, 5.594, 7.698], [8.931, 3.667, 6.167], [3.517, 6.931, 6.2], [5.342, 8.33, 11.876], [5.299, 1.634, 10.294], [3.949, 2.549, 10.03], [7.252, 4.742, 12.407], [5.724, 9.756, 11.191], [2.628, 7.058, 8.783], [5.298, 7.05, 8.023], [6.586, 6.3, 8.616], [8.611, 1.341, 12.592], [7.691, 7.498, 8.681], [8.758, 6.321, 10.789], [1.378, 5.684, 7.019], [2.421, 0.464, 14.608], [4.653, 9.148, 14.882], [9.226, 2.523, 10.195], [10.446, 0.301, 10.898], [4.754, 1.205, 6.506], [3.985, 2.627, 6.843], [7.72, 0.534, 10.245], [8.059, 0.014, 17.325], [5.816, 10.239, 8.477], [1.142, 0.468, 6.288], [4.891, 8.534, 13.404], [9.658, 3.0, 8.728], [2.89, 1.044, 13.153], [2.437, 2.69, 6.295], [2.389, 3.673, 12.628], [10.167, 6.987, 8.474], [7.261, 5.944, 11.409], [4.256, 3.918, 10.87], [0.499, 1.993, 12.689], [7.506, 3.908, 5.381], [1.571, 8.481, 10.775], [6.149, 0.234, 9.992], [3.308, 9.922, 7.598], [9.54, 0.097, 19.233], [5.055, 7.336, 6.436], [0.451, 9.476, 10.115], [9.03, 7.342, 9.573], [6.366, 5.638, 10.054], [2.829, 1.584, 15.715], [9.513, 8.752, 10.113], [3.323, 4.786, 11.918], [1.452, 8.335, 6.694], [1.031, 9.946, 8.695], [2.692, 7.342, 10.386], [2.611, 1.909, 10.722], [5.306, 8.948, 6.212], [2.452, 5.92, 11.163], [6.624, 7.366, 11.92], [5.923, 6.235, 5.57], [10.247, 4.506, 8.88], [1.723, 9.815, 7.273], [6.281, 4.722, 6.142], [6.855, 5.044, 7.631], [4.933, 3.802, 6.214], [8.547, 2.899, 7.55], [9.44, 5.187, 6.477], [0.447, 2.175, 8.143], [0.943, 2.064, 6.574], [4.836, 10.209, 7.171], [2.034, 2.124, 12.267], [8.101, 1.631, 17.077], [9.246, 8.174, 18.817], [0.711, 4.385, 19.239], [0.588, 6.589, 24.556], [0.582, 9.031, 24.618], [9.337, 2.643, 24.195], [2.333, 6.638, 22.597], [4.083, 6.588, 24.554], [2.334, 1.391, 22.613], [2.333, 7.884, 24.186], [9.254, 6.882, 20.43], [2.181, 2.985, 18.537], [9.334, 9.363, 22.804], [5.944, 8.326, 18.677], [5.836, 2.643, 24.195], [4.083, 5.501, 20.909], [5.758, 1.848, 20.563], [0.621, 2.67, 15.211], [2.226, 1.623, 20.478], [5.831, 6.642, 22.597], [4.157, 8.108, 20.692], [0.586, 5.225, 23.079], [2.334, 4.109, 22.798], [7.585, 9.031, 24.619], [0.585, 3.787, 24.614], [7.753, 0.18, 21.019], [9.334, 7.887, 24.188], [7.421, 5.475, 20.77], [3.982, 0.339, 20.915], [7.667, 2.747, 20.707], [2.143, 0.214, 19.067], [4.244, 0.152, 17.489], [7.637, 9.563, 19.286], [4.084, 10.477, 23.095], [5.806, 3.432, 19.17], [9.337, 6.639, 22.6], [7.681, 4.162, 19.103], [7.586, 10.479, 23.098], [5.836, 4.113, 22.8], [7.586, 1.345, 24.572], [2.335, 2.64, 24.196], [0.584, 10.477, 23.096], [9.338, 4.109, 22.796], [7.588, 5.225, 23.077], [0.588, 1.344, 24.572], [4.083, 9.029, 24.616], [9.307, 1.558, 20.56], [4.086, 1.343, 24.571], [9.041, 10.063, 14.743], [7.311, 5.597, 17.718], [0.705, 5.569, 20.959], [0.629, 0.25, 21.03], [5.836, 9.367, 22.808], [7.588, 3.788, 24.61], [5.835, 1.395, 22.613], [5.834, 7.885, 24.186], [0.412, 9.407, 17.282], [4.885, 1.54, 16.305], [2.321, 5.594, 18.931], [4.084, 5.225, 23.079], [2.334, 9.364, 22.805], [0.582, 8.056, 20.565], [9.335, 1.39, 22.614], [4.988, 6.05, 18.598], [7.583, 6.59, 24.55], [4.014, 3.6, 16.883], [2.436, 6.938, 20.469], [2.427, 8.292, 18.822], [6.614, 2.22, 16.964], [4.084, 3.786, 24.612], [5.735, 6.888, 20.416], [3.968, 4.247, 18.98], [4.098, 9.685, 19.178], [7.572, 7.986, 16.447], [6.176, 6.943, 17.122], [4.743, 8.023, 16.053], [5.395, 0.079, 14.999], [9.89, 1.295, 14.225], [3.025, 9.485, 14.925], [9.417, 5.269, 19.201], [10.244, 7.566, 15.534], [4.401, 4.602, 14.939], [8.791, 2.508, 18.344], [3.879, 2.826, 20.519], [1.812, 3.415, 16.388], [5.073, 2.939, 14.542], [2.524, 4.935, 15.378], [7.516, 8.001, 20.676], [2.02, 7.554, 16.437], [5.667, 5.649, 15.681], [0.545, 4.458, 17.202], [9.297, 8.901, 16.203], [6.446, 2.639, 12.572], [5.962, 0.334, 19.33], [0.853, 0.144, 14.594], [0.461, 2.794, 20.496], [8.774, 1.978, 15.617], [0.617, 9.463, 19.214]]}, "structure_after_r2SCAN": {"cell_angstrom": [10.5, 10.5, 30.0], "elements": "O Si O Si O O Si Si O Si O Si O O O O Si O O O O Si Si O O O Si O O O O O Si O O O O Si O O O O Si O O Si Si Si O O O Si O O Si O O O O O O Si Si O O O O O Si Si Si Si O Hf O O Hf O O O Hf Hf O O O Hf O Hf O Hf O O Hf O O O O Hf O O O O O Hf Hf O O Hf Hf O O Hf Hf O Hf O O Hf O O O O O O O O Hf O Hf O Hf O O O O O O Hf O O O Hf Hf Hf O Nb O O Nb O O O Nb O O Nb O O O Sr O O Nb Sr O O O O Nb", "tags": "0011100001111100010101111001100101010111011010111111001101100000000000111122222221121211112122221211111121212222222221211112222111221212111121111111111111111111111111111", "positions_angstrom": [[10.264, 2.8, 5.658], [2.263, 7.018, 7.203], [4.259, 5.574, 12.979], [9.039, 1.168, 10.996], [4.138, 7.87, 10.88], [3.798, 2.827, 8.447], [10.419, 5.594, 7.698], [8.931, 3.667, 6.167], [3.517, 6.931, 6.2], [5.336, 8.398, 11.839], [5.285, 1.668, 10.286], [3.953, 2.608, 10.022], [7.23, 4.788, 12.428], [5.76, 9.799, 11.15], [2.628, 7.058, 8.783], [5.298, 7.05, 8.023], [6.586, 6.3, 8.616], [8.572, 1.43, 12.538], [7.691, 7.498, 8.681], [8.743, 6.357, 10.808], [1.378, 5.684, 7.019], [2.42, 0.799, 14.577], [4.669, 9.515, 14.734], [9.22, 2.566, 10.193], [10.421, 0.321, 10.891], [4.754, 1.205, 6.506], [3.985, 2.627, 6.843], [7.726, 0.587, 10.187], [8.124, 0.516, 17.18], [5.816, 10.239, 8.477], [1.142, 0.468, 6.288], [4.85, 8.73, 13.332], [9.658, 3.0, 8.728], [2.894, 1.308, 13.11], [2.437, 2.69, 6.295], [2.374, 3.845, 12.577], [10.167, 6.987, 8.474], [7.246, 5.984, 11.426], [4.268, 3.988, 10.835], [0.453, 2.158, 12.523], [7.506, 3.908, 5.381], [1.572, 8.537, 10.778], [6.156, 0.284, 9.964], [3.308, 9.922, 7.598], [9.588, 0.536, 19.17], [5.055, 7.336, 6.436], [0.435, 9.501, 10.112], [9.031, 7.348, 9.573], [6.367, 5.661, 10.063], [2.834, 1.924, 15.682], [9.509, 8.764, 10.096], [3.328, 4.907, 11.838], [1.452, 8.335, 6.694], [1.031, 9.946, 8.695], [2.685, 7.411, 10.362], [2.577, 2.03, 10.671], [5.306, 8.948, 6.212], [2.405, 5.991, 11.094], [6.592, 7.406, 11.931], [5.923, 6.235, 5.57], [10.247, 4.506, 8.88], [1.723, 9.815, 7.273], [6.281, 4.722, 6.142], [6.855, 5.044, 7.631], [4.933, 3.802, 6.214], [8.547, 2.899, 7.55], [9.44, 5.187, 6.477], [0.447, 2.175, 8.143], [0.943, 2.064, 6.574], [4.836, 10.209, 7.171], [2.002, 2.317, 12.19], [8.14, 2.117, 16.89], [9.003, 8.613, 18.408], [0.826, 4.986, 19.046], [0.673, 7.275, 24.33], [0.668, 9.717, 24.392], [9.422, 3.329, 23.969], [2.418, 7.324, 22.371], [4.168, 7.274, 24.328], [2.42, 2.077, 22.387], [2.419, 8.57, 23.96], [9.28, 7.524, 20.133], [2.37, 3.593, 18.53], [9.419, 10.049, 22.578], [6.032, 8.878, 18.506], [5.922, 3.329, 23.969], [4.141, 6.136, 20.676], [5.939, 2.45, 20.346], [0.726, 3.074, 14.942], [2.386, 2.305, 20.281], [5.916, 7.328, 22.371], [4.238, 8.723, 20.497], [0.672, 5.912, 22.853], [2.42, 4.795, 22.572], [7.67, 9.717, 24.393], [0.67, 4.474, 24.388], [7.706, 0.921, 20.783], [9.419, 8.573, 23.962], [7.498, 6.142, 20.485], [4.091, 0.976, 20.707], [7.801, 3.44, 20.523], [2.326, 0.896, 18.819], [4.357, 0.409, 17.175], [7.653, 10.164, 19.085], [4.17, 11.164, 22.869], [5.925, 3.985, 18.902], [9.422, 7.325, 22.374], [7.792, 4.756, 18.866], [7.671, 11.165, 22.872], [5.921, 4.8, 22.574], [7.671, 2.032, 24.346], [2.42, 3.327, 23.97], [0.67, 11.164, 22.87], [9.424, 4.795, 22.57], [7.673, 5.911, 22.851], [0.673, 2.03, 24.346], [4.168, 9.715, 24.39], [9.389, 2.168, 20.324], [4.171, 2.029, 24.345], [9.065, 10.415, 14.721], [7.415, 6.044, 17.38], [0.825, 6.216, 20.722], [0.792, 0.921, 20.786], [5.921, 10.053, 22.582], [7.673, 4.474, 24.384], [5.92, 2.081, 22.387], [5.919, 8.571, 23.96], [0.455, 9.964, 17.196], [4.938, 1.913, 16.102], [2.415, 6.227, 18.64], [4.17, 5.911, 22.853], [2.419, 10.05, 22.579], [0.586, 8.677, 20.224], [9.421, 2.076, 22.388], [5.129, 6.601, 18.421], [7.668, 7.277, 24.324], [4.06, 3.995, 16.687], [2.506, 7.541, 20.24], [2.532, 8.927, 18.661], [6.651, 2.661, 16.699], [4.169, 4.472, 24.386], [5.838, 7.531, 20.219], [4.095, 4.811, 18.84], [4.229, 10.259, 18.998], [7.525, 8.476, 16.15], [6.22, 7.397, 16.91], [4.774, 8.422, 15.934], [5.414, 0.457, 14.724], [9.884, 1.563, 14.117], [3.045, 9.828, 14.849], [9.524, 5.855, 18.969], [10.307, 7.943, 15.62], [4.465, 4.954, 14.809], [8.791, 2.974, 18.175], [4.072, 3.473, 20.423], [1.856, 3.813, 16.134], [5.05, 3.254, 14.383], [2.577, 5.362, 15.207], [7.613, 8.681, 20.551], [2.125, 7.933, 16.367], [5.691, 6.08, 15.493], [0.559, 4.719, 17.048], [9.298, 9.249, 16.228], [6.413, 2.67, 12.523], [6.001, 0.969, 19.034], [0.863, 0.479, 14.584], [0.52, 3.415, 20.281], [8.869, 2.439, 15.465], [0.843, 10.178, 19.018]]}, "run_times": ["melt and quench of 2 cells with the learned potential PET-MAD, 64 runs (169 atoms): 2,205 to 4,944 s each on 4 vCPUs (AMD EPYC, Intel Xeon).", "r²SCAN relaxation, 128 runs (169 atoms): 111 to 1,099 s each on 16 vCPUs (AMD EPYC, Intel Xeon).", "HSE06 single point, 4 runs (169 atoms): 455 to 618 s each on 16 vCPUs (AMD EPYC)."]}